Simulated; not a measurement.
{"formula": "Ba2RhCuSb2", "space_group": "P-6m2", "property": "Bader charges", "method": {"name": "r²SCAN+rVV10, with Bader's analysis of the density", "program": "our DFT code", "known_error": "In our tests on over 100 crystals, our DFT code's and VASP's mean charges of an element differed by 0.01 e in the median, and by about 0.3 e at most, in perchlorates, where our DFT code's match a calculation with all the electrons."}, "notes": ["Sites are numbered by element in the order of the structure's list, and are given only where an element's atoms differ by 0.05 e or more.", "A Bader charge is not an oxidation state: in a salt it's usually smaller, and in an alloy it also counts how the atoms share the space.", "Our own script averages the atoms' charges, and gives any maximum of the density on a bond between two like atoms of a non-metal or metalloid to those atoms.", "Electrons between the atoms, as in an electride, count as an atom's unless the density has a maximum there.", "The values leave out spin–orbit coupling."], "values": {"mean_charges_e": {"Ba": 1.29, "Rh": -0.87, "Cu": -0.24, "Sb": -0.73}, "charges_of_unlike_sites_e": {"Sb1": -1.0, "Sb2": -0.47}, "mean_basin_volumes_Å3": {"Ba": 28.0, "Rh": 27.3, "Cu": 20.7, "Sb": 34.4}}, "structure": {"cell": {"a": 4.503, "c": 9.841}, "sites": [["Ba", "2g", 0, 0, 0.2484], ["Rh", "1c", "1/3", "2/3", 0], ["Cu", "1f", "2/3", "1/3", 0.5], ["Sb", "1d", "1/3", "2/3", 0.5], ["Sb", "1e", "2/3", "1/3", 0]], "relaxed_in": "r²SCAN+rVV10", "starting_structure": "a calculated one from the Open Quantum Materials Database"}, "ground_state": {"method": "r²SCAN+rVV10", "program": "our DFT code", "energy_above_hull_meV_per_atom": 83, "magnetic_order": "none"}, "run_times": {"this_property": ["Our DFT code, r²SCAN+rVV10 single point with Bader charges (6 atoms, 726 k-points): 31 s on 4 vCPUs (AMD EPYC)."]}}